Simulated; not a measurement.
{"formula": "Ru2TaAl", "space_group": "Fm-3m", "property": "plasma frequency and Fermi velocity", "method": {"name": "r²SCAN", "program": "The DFT code and BoltzTraP2 26.3.1", "known_error": "In our tests on 28 metals, its plasma frequencies missed the measured ones by 13% in the median and were mostly too high, most of all in the magnets Fe and FeSn, at 1.7 and 2.6 times the measured."}, "caution": "Some of these results are doubtful; see the notes after them.", "values": {"plasma_frequency_eV": null, "rms_fermi_velocity_1e5_m_per_s": null, "resistivity_times_mean_free_path_1e-16_ohm_m2": null}, "structure": {"cell": {"a": 6.147}, "sites": [["Ru", "8c", 0.25, 0.25, 0.25], ["Ta", "4a", 0, 0, 0], ["Al", "4b", 0.5, 0.5, 0.5]], "relaxed_in": "r²SCAN", "starting_structure": "a calculated one from the Open Quantum Materials Database"}, "ground_state": {"method": "r²SCAN", "program": "dft", "energy_above_hull_meV_per_atom": 0, "magnetic_order": "none"}, "notes_on_the_results": {"notes": ["BoltzTraP2 interpolated the bands from 1903 irreducible k-points. The sums over the Fermi surface are at 300 K, without spin–orbit coupling. The plasma frequency is Drude's, unscreened. All electrons are taken to have one mean free path λ, which isn't calculated. Correlations that make electrons heavier are left out. The figures below failed a check, so they are only a guide, and aren't given as values.", "The plasma frequency is 0.34 eV in all directions. The root-mean-square velocity is 2.74 × 10⁵ m/s. On their own k-mesh, these sums have 0.009 states per eV and atom at the Fermi level.", "The resistivity times λ is 1200 × 10⁻¹⁶ Ω m² in all directions. A product of over 999 isn't given as a value, since it is only rough, and the k-mesh's noise can make it far too low.", "With under 0.02 states per eV and atom at the Fermi level the sums are unsure, since the k-meshes may miss or misjudge such small pockets of carriers. The valence and conduction bands overlap by next to nothing, if at all, so the number of carriers depends strongly on the temperature.", "The remaining notes are on the crystal's structure and ground state.", "The ground state's bands, in r²SCAN, touch or overlap only slightly, and that functional can close a real gap."]}, "run_times": {"this_property": ["r²SCAN single point with band energies, 8 runs (4 atoms, 9×9×9 k-mesh): from 6 s (bands at 56 k-points) to 12 s (bands at 752 k-points) on 4 vCPUs (AMD EPYC), summing to 74 s.", "r²SCAN single point with band energies (4 atoms, 9×9×9 k-mesh, bands at 1,903 k-points): 9 s on 16 vCPUs (AMD EPYC).", "BoltzTraP2, band interpolation and Boltzmann transport, 5 runs (4 atoms, 5 bands): from 6 s (120 irreducible k-points) to 62 s (1,903 irreducible k-points) on 4 vCPUs (AMD EPYC), summing to 96 s.", "Together these used 14 vCPU-minutes."]}}